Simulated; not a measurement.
{"material": "A free film of polar orthorhombic (Pca2₁) HfO2 with (011) faces, 8 layers of cations thick, at its crystal's own lattice, with 3 × (O added as a peroxide) on each face of the cell", "series": ["A free film of polar orthorhombic (Pca2₁) HfO2 with (011) faces, 8 layers of cations thick, at its crystal's own lattice, with both faces ended alike. What changes is the ending.", "A free film of HfO2 with faces that come from the fluorite cube's {110}, 8 layers of cations thick, at its crystal's own lattice, with 3 × (O added as a peroxide) on each face of the cell. What changes is the phase and its face.", "A free film of polar orthorhombic (Pca2₁) HfO2 with (011) faces, 8 layers of cations thick, at its crystal's own lattice, with n × (O added as a peroxide) on each face of the cell. What changes is the number n.", "A free film of a compound in the phase polar orthorhombic (Pca2₁) with (011) faces, 8 layers of cations thick, at its crystal's own lattice, with 3 × (O added as a peroxide) on each face of the cell. What changes is the compound."], "method": "Plane-wave PAW DFT in VASP 6.6.1, with static nuclei and a 600 eV cutoff, on a neutral periodic film of Hf16O38 with 14 Å of vacuum and a dipole correction. It was cut from the crystal's r²SCAN+rVV10 structure (indexed on a cell of 5.225, 5.015 and 5.038 Å at 90.0°, 90.0° and 90.0°), with a face of 5.225 × 7.108 Å at 90.0°. Energies are on a 2×1 k-mesh that is shifted off Γ. Levels are on a 2×2 one with Γ, which can miss a band's edge, and so are HSE06's energies, as differences from r²SCAN+rVV10's. One-shot HSE06 is HSE06's energy and levels on r²SCAN+rVV10's orbitals, without self-consistency. There is no vibrational energy, substrate or electrode. The learned potential PET-MAD, with an electrostatic term of ours, relaxed 1147 arrangements of a face on 1 cut of the crystal, with the inside held, and then 48 whole films. It also relaxed 2 starts made from the forms that like films take at another thickness or strain, in a smaller cell or in a like compound. With steps from PET-MAD, r²SCAN+rVV10 relaxed 5 structures, and this is the lowest that keeps the phase. The others ended +0.04, +0.04, +0.07 and +0.08 eV from it. No larger cell was searched, and no other phase unless this film or a like one fell into it. Every atom was free, with no symmetry. The other functionals' values are single points on that structure and on its crystal's. By our own marks, a film keeps its phase if at most a twentieth of its middle layers' bonds break, as few are new, and as vectors they lie within 0.35 Å of the crystal's on average. A bond that moves by over 1.2 Å counts as broken.", "known_errors": ["We have no measured energy for this sort of ending.", "The crystals' ionisation energies in HSE06, one-shot or self-consistent, against 9 from photoemission on oxides and GaN: 7% off on average (our mark is 10%), and 3 are too large in size; the changes between them are 71% off (mark 50%), and 24 of 27 go the right way. This missed our marks.", "A search with twice the effort, from another seed, found a lower form, by over 0.02 J/m², in 3 of 34 films with an ending or moved ions that keep their phase. The largest gain was 0.09 J/m², or 8% of their mean surface energy.", "The records give the forms so found, but a film with no such start may have missed as much.", "In PBEsol, Quantum ESPRESSO's energies for each area differ from VASP's by 1.1% on average, in 82 of our bare films.", "On average over the 348 of our bare HfO2 films that had both, one-shot HSE06 differs from self-consistent HSE06 by 0.3% in the energy for each area, +0.05 eV (+0.6%) in the ionisation energy and +0.13 eV (+2.5%) in the gap.", "Another code, our DFT code, with its own PAW files, puts the polar, antipolar and tetragonal crystals' r²SCAN+rVV10 energies over the monoclinic's within 2.1 meV per cation of VASP's, and within 3.5%."], "doubts": ["Some of these results are doubtful; see the notes after them."], "thickness_at_the_crystal's_density_nm": 1.42, "r²SCAN+rVV10_phase": "Of the 81 bonds that its middle has as cut, it has broken 1, and it has made 1 new. As vectors they lie 0.22 Å from the crystal's. The coordination there is 6.4. So it keeps its phase.", "energies": {"about": "The film's energy over that of its crystal and the gases, for the area of its two faces, so it's their mean. The cell takes up 3 O2, as free molecules at 0 K.", "excess_energy_J_per_m2": {"r²SCAN+rVV10": 2.634, "r²SCAN": 2.502, "PBEsol": 2.194, "LDA": 2.032, "one-shot HSE06": 2.506, "spread_as_percent_of_the_main_value": 23}, "the_compound's_usual_phase": "monoclinic (P2₁/c)", "the_film's_energy_over_that_phase's_crystal_and_the_gases_meV_per_cation": {"r²SCAN+rVV10": 808.0, "r²SCAN": 786.7, "PBEsol": 695.6, "LDA": 637.2, "one-shot HSE06": 798.0}, "its_own_crystal's_part_of_that_meV_per_cation": {"r²SCAN+rVV10": 44.8, "r²SCAN": 61.7, "PBEsol": 60.0, "LDA": 48.6, "one-shot HSE06": 71.9}, "coverage": "8.08 × (O added as a peroxide) per nm²", "energy_of_the_change_from_the_bare_film_eV": {"for": "each (O added as a peroxide)", "r²SCAN+rVV10": 0.369, "r²SCAN": 0.475, "PBEsol": 0.34, "LDA": 0.04, "one-shot HSE06": 0.599, "methods_agree_on_the_sign": "yes"}}, "r²SCAN+rVV10_stress": {"about": "The film's stress beyond its crystal's, as the mean of its two faces. It's positive where a face would shrink, and x is along the cell's first axis.", "excess_stress_N_per_m": {"xx": -2.68, "yy": -2.63, "xy": -0.8}}, "r²SCAN+rVV10_polarisation": {"the_crystal's_bound_charge_by_formal_charges": "0.91 e on each face of the cell (39 μC/cm²), positive on the bottom", "cations'_mean_shift_against_the_anions_along_x_y_and_the_normal_A": {"in_the_crystal": [0.0, 0.204, -0.203], "in_the_film's_middle": [0.001, 0.188, -0.059]}, "about_that_shift": "The film's is the crystal's, plus the mean change in each middle cation's offset from the centre of the 8 anions that are its nearest in the unstrained crystal.", "that_shift_in_the_middle_along_the_crystal's_as_percent_of_it": 61}, "levels_eV": {"the_top's_vacuum_over_the_bottom's": {"r²SCAN+rVV10": 1.43, "r²SCAN": 1.43, "PBEsol": 1.3, "LDA": 1.29}, "about_the_edges": "Against the vacuum beside each face. The film's own edges are its last filled and first empty levels, wherever in the film they lie. The crystal's edges are those of the bulk, placed by the mean potential at the middle layers' cations, so they leave out surface states and confinement.", "the_film's_own_edges": {"r²SCAN+rVV10": {"top": {"ionisation_energy": 7.71, "electron_affinity": 5.17}, "bottom": {"ionisation_energy": 6.27, "electron_affinity": 3.74}, "gap": 2.53}, "one-shot HSE06": {"top": {"ionisation_energy": 8.57, "electron_affinity": 4.57}, "bottom": {"ionisation_energy": 7.14, "electron_affinity": 3.13}, "gap": 4.01}}, "the_crystal's_edges": {"r²SCAN+rVV10": {"top": {"ionisation_energy": 9.24, "electron_affinity": 4.23}, "bottom": {"ionisation_energy": 7.8, "electron_affinity": 2.8}, "gap": 5.01}, "one-shot HSE06": {"top": {"ionisation_energy": 9.99, "electron_affinity": 3.72}, "bottom": {"ionisation_energy": 8.56, "electron_affinity": 2.29}, "gap": 6.27}}, "change_in_the_crystal's_ionisation_energy_from_the_bare_film_as_the_faces'_mean": {"r²SCAN+rVV10": 2.17, "one-shot HSE06": 2.17, "methods_agree_on_the_sign": "yes"}, "a_triplet's_energy_over_this_state_in_r²SCAN+rVV10": "about 3.5. "}, "r²SCAN+rVV10_structure": {"about": "Coordinations are Hoppe's effective ones, with their weighted bond lengths. An anion's charge is Bader's, with its hydrogens'. A face's anions are those down to 1.2 Å under its outer layer of cations.", "space_group_within_0.05_A": "P1", "its_cut_leaves_two_like_faces": false, "the_crystal": {"coordination": 6.8, "bond_A": 2.131, "bader_charge_e": 2.66, "anions": ["4 O on 3 cations at 2.10 Å, -1.32 e", "4 O on 4 cations at 2.17 Å, -1.34 e"]}, "layers_of_cations_from_the_top": {"coordination": [6.8, 6.7, 6.3, 6.4, 6.5, 6.3, 6.9, 6.6], "bond_A": [2.118, 2.121, 2.112, 2.114, 2.117, 2.112, 2.131, 2.102], "bader_charge_e": [2.61, 2.66, 2.66, 2.66, 2.66, 2.65, 2.66, 2.59]}, "spacings_between_them_A": [1.592, 1.952, 1.74, 1.84, 1.731, 1.909, 1.573], "their_changes_from_the_crystal's_percent": [-10.4, 9.9, -2.1, 3.5, -2.6, 7.4, -11.5], "each_face's_anions_and_any_foreign_ones_inside": {"top": ["1 O on 3 cations at 2.07 Å, -1.28 e", "3 O of a peroxide on 1 cation at 2.02 Å, -0.54 e", "3 O of a peroxide on 3 cations at 2.22 Å, -0.78 e"], "bottom": ["1 O on 3 cations at 2.06 Å, -1.29 e", "3 O of a peroxide on 1 cation at 2.04 Å, -0.55 e", "1 O of a peroxide on 2 cations at 2.13 Å, -0.76 e", "2 O of a peroxide on 3 cations at 2.21 Å, -0.79 e"]}, "cell_A": [[5.225, 0.0, 0.0], [0.0, 7.108, 0.0], [0.0, 0.0, 29.2]], "fractional_positions": {"O": "0.2119 0.0707 0.7596; 0.7177 0.8317 0.7573; 0.7132 0.3611 0.7503; 0.7010 0.9763 0.7214; 0.2089 0.9412 0.7202; 0.2416 0.4916 0.7163; 0.7258 0.4688 0.7073; 0.1259 0.2228 0.6635; 0.6185 0.1588 0.6562; 0.7132 0.7173 0.6538; 0.2111 0.7586 0.6527; 0.3474 0.4732 0.6089; 0.8448 0.4251 0.5948; 0.8023 0.9660 0.5918; 0.3085 0.9989 0.5875; 0.1527 0.7188 0.5468; 0.6465 0.6705 0.5329; 0.2263 0.2600 0.5322; 0.7274 0.2136 0.5267; 0.3556 0.9750 0.4842; 0.8714 0.9078 0.4722; 0.2822 0.5128 0.4705; 0.7785 0.4705 0.4656; 0.1495 0.2316 0.4258; 0.6380 0.1584 0.4116; 0.2366 0.7574 0.4064; 0.7308 0.7185 0.4024; 0.8714 0.3944 0.3551; 0.3422 0.4805 0.3519; 0.2678 0.0205 0.3488; 0.7772 0.9785 0.3431; 0.7322 0.6431 0.2982; 0.2183 0.7432 0.2923; 0.2930 0.2155 0.2838; 0.7965 0.2559 0.2823; 0.7253 0.8007 0.2653; 0.2968 0.3631 0.2484; 0.8121 0.1420 0.2404", "Hf": "0.4237 0.2253 0.7162; 0.4814 0.7109 0.7119; 0.9387 0.9802 0.6627; 0.0220 0.4978 0.6563; 0.4794 0.7445 0.5941; 0.5302 0.2327 0.5913; 0.0340 0.9952 0.5355; 0.9707 0.4836 0.5307; 0.4731 0.2492 0.4726; 0.5378 0.7390 0.4676; 0.0301 0.5055 0.4134; 0.9792 0.9911 0.4083; 0.4796 0.7672 0.3470; 0.5506 0.2340 0.3439; 0.0706 0.4792 0.2963; 0.0086 0.9854 0.2868"}}, "notes_on_the_results": {"doubts": ["By formal charges, the crystal's polarisation and any moved ions leave over 11 μC/cm² on each face. So its energy and stress include those of the field and the changed polarisation throughout it, and aren't its faces' own.", "The bare film that its change counts from is only metastable, 0.36 J/m² over one that has left the phase, in r²SCAN+rVV10."]}, "run_times": ["a crystal's r²SCAN+rVV10 relaxation in VASP, with steps from PET-MAD, 6 runs (12 atoms): 264 to 519 s each on 8 vCPUs (AMD EPYC).", "a search of the faces with the learned potential PET-MAD, 5 runs (48 to 54 atoms): 299 to 1,120 s each on 16 vCPUs (AMD EPYC, Intel Xeon).", "a film's r²SCAN+rVV10 relaxation in VASP, with steps from PET-MAD, 12 runs (48 to 54 atoms): 520 to 2,194 s each on 16 vCPUs (AMD EPYC, Intel Xeon).", "relaxations with the learned potential PET-MAD, 3 runs (48 to 54 atoms): 36 to 75 s each on 8 vCPUs (AMD EPYC, Intel Xeon).", "a film's single points in VASP, in r²SCAN+rVV10, r²SCAN, PBEsol and the LDA, with Bader's charges by critic2, 2 runs (48 to 54 atoms): 600 to 827 s each on 16 vCPUs (Intel Xeon).", "a film's r²SCAN+rVV10 single point in VASP, as a triplet (54 atoms): 2,433 s on 16 vCPUs (AMD EPYC).", "a film's one-shot HSE06 single point in VASP, after one in r²SCAN+rVV10, 2 runs (48 to 54 atoms): 608 to 777 s each on 16 vCPUs (AMD EPYC, Intel Xeon).", "a crystal's single points in VASP, in r²SCAN+rVV10, r²SCAN, PBEsol and the LDA, with Bader's charges by critic2, 2 runs (12 atoms): 138 to 257 s each on 8 vCPUs (AMD EPYC, Intel Xeon).", "a crystal's one-shot HSE06 single point in VASP, after one in r²SCAN+rVV10, 3 runs (12 atoms): 124 to 135 s each on 8 vCPUs (AMD EPYC, Intel Xeon).", "a crystal's r²SCAN+rVV10 relaxation in VASP, with steps from PET-MAD, 3 runs (12 to 24 atoms): 415 to 482 s each on 16 vCPUs (AMD EPYC).", "a crystal's single points in VASP, in r²SCAN+rVV10, r²SCAN, PBEsol and the LDA, with Bader's charges by critic2 (12 atoms): 176 s on 16 vCPUs (AMD EPYC).", "a film's HSE06 single point in VASP, after one in r²SCAN+rVV10 (48 atoms): 4,595 s on 32 vCPUs (AMD EPYC).", "a crystal's HSE06 single point in VASP, after one in r²SCAN+rVV10 (12 atoms): 711 s on 32 vCPUs (AMD EPYC).", "a molecule's r²SCAN+rVV10 relaxation in VASP, with steps from PET-MAD, and its single points in the other functionals (2 atoms): 832 s on 16 vCPUs (AMD EPYC)."]}